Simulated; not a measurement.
{"formula": "Cr2MnGaN", "space_group": "Pmm2", "property": "relaxed structure and formation energy", "method": {"name": "r²SCAN", "program": "dft", "known_error": "On magnetic metals in our tests, it missed measured formation enthalpies by 0.08 eV per atom and volumes by 2% on average. Its competing phases and elements may have used any of our builds. Put on one zero, their energies agreed within 0.13 meV per atom in nine of ten, but about one magnetic run in fifty ended in another state."}, "notes": ["A learned potential took the relaxation's first steps, and DFT finished it. No distortion of lower symmetry was looked for, except any that an order of spins or orbitals brings, so the crystal may be unstable against one.", "The hull is built from a list of measured and predicted phases of these elements, in the same method. Most of those were relaxed by a learned potential and then loosely by DFT, which in a few left the potential's cell as it was.", "In our tests the cohesive energies of 22 transition metals missed by 0.4 eV per atom on average, and a compound carries its elements' errors in proportion.", "The states at the Fermi level are averaged over about 0.1 eV.", "A label such as Cr1 counts that element's sites, in the structure's order.", "Our list of phases has no other structure of this formula, so none was compared.", "A non-collinear magnetic order, of which none was calculated, may be lower.", "r²SCAN can give a metal moments that are too large, or that the real one lacks, and can choose the wrong order.", "r²SCAN puts the magnetic metals Cr, Fe and Co too low in energy beside many of their compounds, so this crystal's energy above the hull may be too high."], "values": {"formation_energy_eV_per_atom": -0.366, "energy_above_hull_meV_per_atom": 73, "cohesive_energy_eV_per_atom": 3.93, "band_gap_eV": 0.0, "states_at_fermi_level_per_eV_per_atom": 0.57, "unenhanced_sommerfeld_coefficient_mJ_per_K2_per_mol_of_atoms": 1.35, "density_g_per_cm3": 6.43, "volume_Å3_per_atom": 12.53, "magnetic_order": "antiferromagnetic", "kind_of_order_is_decided_in_this_method": true, "net_moment_μB_per_formula_unit": 0.0, "dimensions_of_bonding": 3, "is_polar": true, "nearest_neighbours_Å": {"Cr–N": 1.97, "Mn–N": 1.98, "Cr–Ga": 2.67}, "neighbours": {"Cr1": "2 N at 1.97 and 1.98 Å (180° apart), 4 Cr (2 at 2.68 and 2 at 2.96 Å), 4 Mn (2 at 2.70 and 2 at 2.90 Å) and 4 Ga at 2.81 Å", "Cr2": "2 N at 2.01 Å (169° apart), 4 Ga (2 at 2.67 and 2 at 2.93 Å), 4 Cr (2 at 2.68 and 2 at 2.96 Å) and 4 Mn at 2.83 Å", "Mn": "2 N at 1.98 Å (172° apart), 8 Cr (2 at 2.70, 4 at 2.83 and 2 at 2.90 Å) and 4 Ga (2 at 2.71 and 2 at 2.93 Å)", "Ga": "8 Cr (2 at 2.67, 4 at 2.81 and 2 at 2.93 Å) and 4 Mn (2 at 2.71 and 2 at 2.93 Å) [cuboctahedron]", "N": "4 Cr (1 at 1.97, 1 at 1.98 and 2 at 2.01 Å) and 2 Mn at 1.98 Å [NCr₄Mn₂ octahedron, angles 84 to 96°]"}, "shortest_distances_of_other_pairs_Å": {"Mn–Mn": 3.95, "Ga–Ga": 3.95}, "lowest_mixture_of_other_formulas": [{"formula": "CrN", "space_group": "Fm-3m", "share_of_atoms": 0.4, "formation_energy_eV_per_atom": -0.862, "structure_is_from": "the Materials Project"}, {"formula": "MnGa", "space_group": "P4/mmm", "share_of_atoms": 0.4, "formation_energy_eV_per_atom": -0.236, "structure_is_from": "the Materials Project"}, {"formula": "Cr", "share_of_atoms": 0.2}], "energy_above_that_mixture_meV_per_atom": 73}, "structure": {"cell": {"a": 3.953, "b": 4.005, "c": 3.957}, "sites": [["Cr", "1a", 0, 0, 0], ["Cr", "1b", 0, 0.5, 0.4509], ["Mn", "1c", 0.5, 0, 0.537], ["Ga", "1d", 0.5, 0.5, 0.9971], ["N", "1a", 0, 0, 0.5014]], "relaxed_in": "r²SCAN", "before_relaxation": {"source": "a calculated one from the Alexandria database", "space_group": "P4/mmm", "cell": {"a": 3.849, "c": 3.852}, "sites": [["Cr", "2e", 0, 0.5, 0.5], ["Mn", "1a", 0, 0, 0], ["Ga", "1c", 0.5, 0.5, 0], ["N", "1b", 0, 0, 0.5]]}}, "notes_on_the_results": {"notes": ["The crystal's relaxation began in space group P4/mmm with 5 atoms in the primitive cell, and didn't keep that symmetry.", "The formation energy is relative to antiferromagnetic bcc Cr, antiferromagnetic δ-Mn (lower in r²SCAN than its usual form), α-Ga and N₂ molecules."]}, "run_times": {"relaxation_and_ground_state": ["The learned potential PET-OMat, first guess at the structure, which DFT may not use (5 atoms): 9 s on 4 vCPUs (Intel Xeon).", "r²SCAN single point, 28 runs (spin-polarised): from 8 s (5 atoms, 150 k-points) to 28 s (10 atoms, 360 k-points, light settings) on 4 vCPUs (AMD EPYC), summing to 6.9 min.", "r²SCAN single point, 5 runs (10 atoms, spin-polarised): from 8 s (7×7×7 k-mesh, light settings) to 22 s (700 k-points) on 16 vCPUs (AMD EPYC), summing to 65 s.", "r²SCAN relaxation, with its SCF unconverged (5 atoms, 686 k-points, spin-polarised): 89 s on 4 vCPUs (AMD EPYC).", "r²SCAN relaxation (5 atoms, 686 k-points, spin-polarised, 8 steps): 1.8 min on 16 vCPUs (AMD EPYC).", "r²SCAN relaxation, 7 runs (spin-polarised): from 11 s (5 atoms, 588 k-points, 5 steps) to 22 s (10 atoms, 7×7×7 k-mesh, 9 steps) on 16 vCPUs (AMD EPYC), summing to 2.0 min.", "r²SCAN single point with band energies (10 atoms, 700 k-points, bands at 296 k-points, spin-polarised): 27 s on 16 vCPUs (AMD EPYC).", "Together these used 2.0 vCPU-hours."]}}